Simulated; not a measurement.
{"formula": "KNa3Tl2I6", "space_group": "C2/m", "property": "electric field gradients and quadrupole couplings", "method": {"name": "r²SCAN+rVV10", "program": "dft", "known_error": "In our tests on 74 crystals, 83 quadrupole couplings of various elements lay typically 10% from the measured ones, and within 25% four times in five, though small ones can be far off."}, "notes": ["The gradients are for atoms at rest. Vzz is the tensor's principal value of largest size. A coupling is the size of eQVzz/h, for the isotope's tabulated quadrupole moment Q (Stone, IAEA, INDC(NDS)-0833, 2021). A site's number counts its element's sites in the structure's order.", "Spin–orbit coupling is left out, which can move the gradients at and beside Tl and I. In our tests it moved some heavy elements' by next to nothing, and Bi's in Bi₂Se₃ by over half.", "We haven't compared a gradient at Tl with measurement, so the known error doesn't cover it.", "The remaining notes are on the crystal's structure and ground state.", "Without spin–orbit coupling, the gap in r²SCAN+rVV10 of a halide of Tl or Pb is typically about 10% too narrow.", "With spin–orbit coupling a gap in r²SCAN+rVV10 is usually too narrow, so it needn't be nearer the real one than the gap without."], "values": {"sites": {"K": {"Vzz_1e21_V_per_m2": -0.54, "asymmetry": 0.04, "isotope": "39K", "quadrupole_coupling_size_MHz": 0.79, "highest_NQR_line_MHz": 0.395}, "Na1": {"Vzz_1e21_V_per_m2": 0.09, "asymmetry": 0.56, "isotope": "23Na", "quadrupole_coupling_size_MHz": 0.226, "highest_NQR_line_MHz": 0.119}, "Na2": {"Vzz_1e21_V_per_m2": 0.089, "asymmetry": 0.23, "isotope": "23Na", "quadrupole_coupling_size_MHz": 0.223, "highest_NQR_line_MHz": 0.113}, "Tl": {"Vzz_1e21_V_per_m2": -2.87, "asymmetry": 0.07}, "I1": {"Vzz_1e21_V_per_m2": 2.51, "asymmetry": 0.21, "Vzz_axis": "at 57° to its shortest bond (to Na)", "isotope": "127I", "quadrupole_coupling_size_MHz": 41.7, "highest_NQR_line_MHz": 12.4}, "I2": {"Vzz_1e21_V_per_m2": -4.17, "asymmetry": 0.52, "Vzz_axis": "along its bonds to K and Na", "isotope": "127I", "quadrupole_coupling_size_MHz": 69.3, "highest_NQR_line_MHz": 19.9}, "I3": {"Vzz_1e21_V_per_m2": 4.39, "asymmetry": 0.14, "Vzz_axis": "along its bonds to Na and Tl", "isotope": "127I", "quadrupole_coupling_size_MHz": 73.0, "highest_NQR_line_MHz": 21.8}}}, "structure": {"cell": {"a": 20.79, "b": 4.676, "c": 9.572, "beta": 105.22}, "sites": [["K", "2a", 0, 0, 0], ["Na", "2c", 0, 0, 0.5], ["Na", "4i", 0.3333, 0, 0.164], ["Tl", "4i", 0.332, 0, 0.6622], ["I", "4i", 0.16, 0, 0.6011], ["I", "4i", 0.1725, 0, 0.0714], ["I", "4i", 0.4951, 0, 0.2639]], "relaxed_in": "r²SCAN+rVV10", "starting_structure": "a calculated one from the Alexandria database"}, "ground_state": {"method": "r²SCAN+rVV10", "program": "dft", "energy_above_hull_meV_per_atom": 15, "magnetic_order": "none"}, "notes_on_the_results": {"notes": ["By Löwdin's projections, I1's p orbital along the axis of Vzz holds 1.80 electrons, and the two across it 1.83 each on average; I2's p orbital along the axis of Vzz holds 1.90 electrons, and the two across it 1.83 each on average; I3's p orbital along the axis of Vzz holds 1.83 electrons, and the two across it 1.90 each on average. These counts move charge from anions to cations, so they compare only between sites with like neighbours, and to about 0.03 electron. In our tests an imbalance of under 0.2 electron followed the gradient poorly."]}, "run_times": {"this_property": ["r²SCAN+rVV10 single point with electric field gradients (12 atoms, 96 k-points): 12 s on 16 vCPUs (AMD EPYC).", "r²SCAN+rVV10 single point (12 atoms, 96 k-points): 9 s on 16 vCPUs (AMD EPYC).", "Together these used 5.6 vCPU-minutes."]}}